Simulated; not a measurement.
{"formula": "Pt(NH3)2(OH)2Cl2", "space_group": "P2_1/m", "property": "effective masses", "method": {"name": "r²SCAN+rVV10 without spin–orbit coupling or phonons, as the bare bands' conductivity masses, averaged over each edge's carriers at 300 K", "program": "The DFT code and BoltzTraP2 26.3.1"}, "notes": ["A carrier's mass is the harmonic mean over directions.", "The distance to the next band is the least at one k-point, among the states within 0.1 eV of the edge.", "Spin–orbit coupling on its heavy atoms can change the masses markedly.", "Coordinates of k are in the reciprocal axes of the conventional cell.", "The remaining notes are on the crystal's structure and ground state.", "In a crystal of molecules, the gap in r²SCAN+rVV10 was typically 35 to 45% narrower than by G₀W₀ in our tests."], "caution": "Some of these results are doubtful; see the notes after them.", "values": {"electron_mass_mₑ": 2.5, "electron_masses_by_direction_mₑ": {"along b": 1.5, "at 11° from the normal to the bc plane": 2.9, "at 11° from c": 4.5}, "electron_density_of_states_mass_mₑ": 3.5, "effective_density_of_conduction_states_at_300_K_per_cm3": 1.6e+20, "conduction_bottom_at": "near k = (0.45, 0, 0.44)", "distance_to_the_next_conduction_band_eV": 0.01, "hole_mass_mₑ": 3.4, "hole_masses_by_direction_mₑ": {"along b": 2.3, "at 7° from [10−1]": 2.9, "at 9° from [101]": 10}, "hole_density_of_states_mass_mₑ": 4.1, "effective_density_of_valence_states_at_300_K_per_cm3": 2.1e+20, "valence_top_at": "Γ", "distance_to_the_next_valence_band_eV": 0.01}, "structure": {"cell": {"a": 6.379, "b": 7.395, "c": 6.565, "beta": 89.34}, "sites": [["N", "4f", 0.2018, 0.0259, 0.2636], ["H", "2e", 0.1818, 0.25, 0.7018], ["H", "2e", 0.8295, 0.25, 0.1045], ["H", "4f", 0.1123, 0.0739, 0.1459], ["H", "4f", 0.146, 0.0817, 0.3981], ["H", "4f", 0.3515, 0.0712, 0.2423], ["Pt", "2e", 0.7961, 0.25, 0.7333], ["O", "2e", 0.0763, 0.25, 0.5958], ["O", "2e", 0.9404, 0.25, 0.0013], ["Cl", "2e", 0.4694, 0.25, 0.8966], ["Cl", "2e", 0.6483, 0.25, 0.4088]], "relaxed_in": "r²SCAN+rVV10", "starting_structure": "a calculated one from the Open Quantum Materials Database"}, "ground_state": {"method": "r²SCAN+rVV10", "program": "dft", "energy_above_hull_meV_per_atom": 73, "magnetic_order": "none"}, "notes_on_the_results": {"on_the_method": {"known_error": "We have no test on crystals of molecules or on bands as narrow as its holes', whose masses depend strongly on the functional, and whose real carriers often hop as small polarons."}}, "run_times": {"this_property": ["r²SCAN+rVV10 single point with band energies, 6 runs (30 atoms, 36 k-points): from 7 s (bands at 1 k-point) to 33 s (bands at 320 k-points) on 16 vCPUs, summing to 91 s.", "BoltzTraP2, band interpolation and Boltzmann transport (30 atoms, 9 bands, 423 irreducible k-points): 6 s on 4 vCPUs (Intel Xeon).", "Together these used 25 vCPU-minutes."]}}